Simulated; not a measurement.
{"material": "amorphous Ag₂₂In₇Se₇₁", "nominal_atomic_percent": {"Ag": 22.0, "In": 7.0, "Se": 71.0}, "how_its_cells_were_made": "The learned potential PET-MAD-S 1.6 cooled 6 melts of about 100 atoms (starting temperature 800 to 900 K) at 6.4 to 6.9 K/ps, under 1 GPa and with its pressure corrected to DFT's, to 45% of their starting temperature, and then to 300 K in a few ps. VASP, in r²SCAN+rVV10 without spin, then relaxed each glass's atoms and volume at 0 K. The melts were cooled under a load, which was chosen to bring six trial glasses near their measured densities. So fast a quench leaves more disorder than a real glass has, and the composition may really crystallise or unmix.", "cell": "Number 3 of 6. One cell's values scatter about the glass's.", "atoms_in_the_cell": {"Ag": 21, "In": 7, "Se": 69}, "structure": {"method": "A learned potential's quench, last relaxed in r²SCAN+rVV10 by our DFT code.", "cubic_cell_side_angstrom": 13.501, "positions_angstrom": {"Ag": [[10.3, 8.48, 9.44], [9.38, 10.32, 2.61], [8.63, 6.35, 4.33], [10.76, 10.47, 7.35], [7.61, 8.79, 5.81], [5.81, 7.27, 7.74], [8.22, 3.89, 13.43], [8.26, 3.34, 7.71], [4.35, 1.13, 0.98], [13.0, 6.49, 7.84], [4.03, 4.68, 8.08], [3.47, 3.48, 12.1], [4.02, 11.69, 11.6], [12.31, 11.0, 12.09], [4.38, 6.85, 4.03], [0.11, 9.74, 0.96], [1.01, 13.42, 12.26], [0.44, 2.83, 6.01], [6.26, 7.22, 10.76], [4.37, 10.53, 6.23], [4.42, 0.34, 9.51]], "In": [[12.93, 1.96, 2.04], [12.92, 5.37, 0.06], [8.31, 10.96, 11.67], [10.17, 0.08, 0.44], [0.81, 9.32, 5.18], [7.27, 13.45, 3.38], [10.39, 1.61, 5.08]], "Se": [[11.3, 3.59, 0.8], [10.39, 6.15, 8.29], [3.42, 0.72, 11.9], [4.77, 9.46, 10.29], [10.97, 8.3, 3.46], [5.14, 5.6, 1.58], [5.48, 4.6, 5.27], [0.5, 5.54, 3.4], [1.46, 10.88, 12.5], [1.95, 2.61, 1.63], [8.42, 0.08, 8.73], [12.77, 13.24, 0.67], [9.42, 1.76, 12.06], [7.77, 0.33, 11.12], [11.85, 7.8, 0.18], [7.24, 5.56, 6.57], [10.42, 4.33, 4.38], [5.51, 3.54, 0.4], [12.52, 10.15, 3.39], [2.0, 5.35, 0.21], [1.94, 11.67, 5.42], [7.64, 1.8, 5.46], [6.1, 3.23, 10.72], [10.64, 4.9, 10.29], [8.25, 11.39, 4.66], [10.22, 8.19, 5.72], [13.06, 9.15, 7.55], [3.6, 8.51, 7.68], [1.59, 12.0, 3.14], [10.8, 2.55, 7.62], [9.7, 12.53, 6.19], [6.04, 11.09, 13.3], [0.5, 0.11, 8.42], [2.36, 8.37, 2.73], [2.16, 3.87, 3.63], [7.78, 9.0, 8.4], [10.71, 0.48, 8.85], [10.55, 11.02, 10.12], [2.11, 11.79, 8.72], [5.65, 2.71, 8.47], [1.45, 3.34, 10.31], [12.44, 5.06, 5.22], [2.38, 7.32, 10.61], [0.71, 10.18, 9.56], [5.42, 7.43, 0.22], [6.91, 3.38, 3.82], [2.29, 7.61, 12.98], [12.83, 5.79, 10.75], [6.38, 8.43, 3.58], [4.21, 0.9, 5.84], [5.27, 12.78, 7.24], [4.15, 5.8, 10.54], [13.43, 2.09, 11.41], [9.28, 1.4, 2.47], [9.98, 11.03, 0.25], [8.45, 8.16, 11.75], [6.59, 13.19, 0.7], [2.54, 7.22, 5.89], [8.75, 6.02, 1.59], [1.86, 1.91, 8.07], [3.28, 10.42, 2.13], [1.72, 5.3, 7.08], [7.88, 7.96, 0.69], [12.32, 8.08, 11.34], [12.89, 1.01, 4.44], [5.3, 10.56, 3.71], [6.53, 10.77, 9.39], [4.67, 0.18, 3.62], [7.63, 4.97, 10.85]]}}, "density": {"method": "The volume that VASP's r²SCAN+rVV10 gave after the learned potential's quench.", "known_error": "It was about 4% under the measured density in 32 chalcogenide glasses and films.", "g_per_cm3": 5.75}, "thermal_conductivity": {"method": "Calculated by the harmonic theory of Allen and Feldman, in r²SCAN+rVV10 without spin, by our plane-wave PAW DFT code. That relaxed the cell's atoms again at its volume, to 0.003 eV/Å, and found its force constants by perturbation theory, at 420 eV and Γ. They were interpolated to 4×4×4 wavevectors. The long-ranged forces of the Born charges are left out in this cell, where the filled and empty levels at that k-point, which may be a defect's, lie within 0.5 eV, and the levels there are smeared by 0.05 eV. A mode's diffusivity sums its couplings to the others by the heat flux, and we gave that sum's delta function a Gaussian's standard deviation of 0.36 meV, which is four spacings of the lower half of the modes. The modes have Bose–Einstein statistics, and the structure is frozen at every temperature. Anharmonicity, the long free paths of sound waves, any electrons' heat and a film's interfaces are left out.", "known_error": "It usually reads low, and it failed its check on changes. For about 35 chalcogenide glasses and films at room temperature, it gave a median of about 0.75 of the measured value, and 0.6 to 1.15 for eight in ten. Most bulk selenides read about 0.7, as did Ge₂Sb₂Te₅, the best-measured film, while one laboratory's films and two Te-rich glasses mostly read high. It followed the changes among bulk Ge–Ga–Se glasses, but among like tellurides it did worse than assuming none. Other temperatures are unchecked, and many such glasses soften or crystallise below 600 K.", "at_300_k_w_per_m_k": 0.183, "along_x_y_and_z_at_300_k_w_per_m_k": [0.173, 0.179, 0.199], "by_temperature_w_per_m_k": {"100 K": 0.168, "150 K": 0.177, "200 K": 0.181, "250 K": 0.182, "300 K": 0.183, "400 K": 0.184, "500 K": 0.185, "600 K": 0.185}}, "run_times": ["r²SCAN+rVV10 relaxation, perturbation theory and Allen–Feldman sums in our DFT code (97 atoms): 3,544 s on 16 vCPUs (AMD EPYC)."]}